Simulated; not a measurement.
{"formula": "C10H12CuN4O4", "space_group": "P2_1/c", "property": "orbital make-up of the electronic states", "method": {"name": "r²SCAN+rVV10, with Löwdin's projections of the states", "program": "our DFT code", "known_error": "In our tests on 61 crystals, our DFT code and VASP agreed within 0.05 eV on a centre and 1 point on a share nine times in ten, but another choice of orbitals often changes a share by 10 to 60% of itself, and typically moves a centre by 0.1 eV, or by 0.3 for an early metal's d and 0.7 for a metal's p."}, "notes": ["Our DFT code projects the states on free atoms' orbitals, made orthogonal by Löwdin's method, and our own script averages over energy, so counts and shares are approximate.", "A shell's centre is the mean energy of the middle 80% of its filled states, over all its element's atoms, and its marks are the means around their 10% and 90% points. Its count includes its share of the bonds, so a formally empty shell has one too.", "Energies are from the valence-band top, and states are counted down to −12 eV. A shell may have gaps between its marks, so its centre is a mean and needn't be a level. Weight in a distant band can pull a mark far out, and the centre too.", "The shares of the highest filled and the lowest empty state are means over any states that are degenerate with them. Those within 0.3 eV can differ, since a flatter band nearby can outweigh that state.", "The rest of the states lies in shells that aren't named, such as most elements' outer s, or in no orbital, as between the atoms. Most metals' empty p shells aren't projected on, so their neighbours' counts and shares take in part of that weight.", "The remaining notes are on the crystal's structure and ground state.", "r²SCAN binds monovalent Cu in oxides too weakly against divalent Cu and the metal, by about 0.1 eV for each Cu atom in our test against measurement. So it makes Cu₂O unstable against CuO and Cu, though the real one is stable.", "Without a U, the gap in r²SCAN+rVV10 of a compound with moments on an open d shell can be several times too narrow.", "r²SCAN+rVV10 can choose the wrong magnetic order, or give one to a crystal that really has none."], "caution": "Some of these results are doubtful; see the notes after them.", "structure": {"cell": {"a": 4.716, "b": 13.313, "c": 9.261, "beta": 97.61}, "sites": [["Cu", "2a", 0, 0, 0], ["C", "4e", 0.025, 0.0086, 0.2925], ["C", "4e", 0.0757, 0.5308, 0.0624], ["C", "4e", 0.2541, 0.202, 0.0792], ["C", "4e", 0.4358, 0.7205, 0.5768], ["C", "4e", 0.4509, 0.2302, 0.534], ["O", "4e", 0.1322, 0.5451, 0.3191], ["O", "4e", 0.2443, 0.542, 0.7851], ["N", "4e", 0.2472, 0.1176, 0.0007], ["N", "4e", 0.4369, 0.1305, 0.9059], ["H", "4e", 0.0401, 0.611, 0.0408], ["H", "4e", 0.1151, 0.2092, 0.1622], ["H", "4e", 0.3073, 0.5201, 0.0747], ["H", "4e", 0.2771, 0.7422, 0.6446], ["H", "4e", 0.4886, 0.0739, 0.8394], ["H", "4e", 0.5093, 0.1568, 0.5773]], "relaxed_in": "r²SCAN+rVV10", "starting_structure": "a measured one from the Crystallography Open Database"}, "values": {"filled_shells": {"Cu 3d": {"electrons_per_atom": 9.3, "centre_eV": -2.28, "lower_mark_eV": -4.5, "upper_mark_eV": -0.9}, "C 2p": {"electrons_per_atom": 2.6, "centre_eV": -5.18, "lower_mark_eV": -9.4, "upper_mark_eV": -1.5}, "O 2p": {"electrons_per_atom": 4.7, "centre_eV": -3.58, "lower_mark_eV": -7.5, "upper_mark_eV": -1.0}, "N 2p": {"electrons_per_atom": 3.4, "centre_eV": -5.96, "lower_mark_eV": -10.6, "upper_mark_eV": -1.5}, "H 1s": {"electrons_per_atom": 0.6, "centre_eV": -6.62, "lower_mark_eV": -10.6, "upper_mark_eV": -3.5}}, "shares_within_0.3_eV_of_the_valence_band_top_percent": {"O 2p": 36, "Cu 3d": 33, "N 2p": 14, "C 2p": 7, "the rest": 10}, "shares_within_0.3_eV_of_the_conduction_band_bottom_percent": {"Cu 3d": 57, "O 2p": 21, "N 2p": 9, "C 2p": 3, "the rest": 9}, "shares_of_the_highest_filled_state_percent": {"O 2p": 37, "Cu 3d": 32, "N 2p": 14, "C 2p": 7, "the rest": 10}, "shares_of_the_lowest_empty_state_percent": {"Cu 3d": 58, "O 2p": 20, "N 2p": 9, "C 2p": 3, "the rest": 10}}, "ground_state": {"method": "r²SCAN+rVV10", "program": "our DFT code", "energy_above_hull_meV_per_atom": 228, "magnetic_order": "antiferromagnetic"}, "notes_on_the_results": {"notes": ["What a shell has below the lowest energy that is counted, as in the 2s bands of N, O and F, is left out, so its count can be short. That limit may run through a band here, so the marks and centres of N 2p and H 1s may depend on it.", "The remaining notes are on the crystal's structure and ground state.", "Its volume ends 6% smaller than in the measured structure from which it began. The calculation leaves out thermal and zero-point expansion."]}, "run_times": {"this_property": ["Our DFT code, r²SCAN+rVV10 single point with density of states (124 atoms, 3×3×3 k-mesh, 210-point k-mesh for the density of states, spin-polarised): 30 min on 16 vCPUs (AMD EPYC)."]}}